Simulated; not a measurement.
{"formula": "Tl2Se2O5", "space_group": "P1", "property": "refractive index and optical absorption", "method": {"name": "r²SCAN by independent particles, moved to HSE06's gap, without excitons, local fields, phonons or spin–orbit coupling", "program": "dft", "known_error": "In our tests on 54 crystals with direct gaps over 1.2 eV, it missed the refractive index measured below the gap by 3% on average, while Abbe numbers were about a quarter too high, and absorption near the edge was often only half the measured."}, "notes": ["Local fields, which are strong in a molecule or a molecular ion, would lower the index most along its bonds, and can halve the birefringence. If p, d or f levels of Tl form a band edge, spin–orbit coupling mixes them, which can brighten a weak or forbidden transition, though not one that parity forbids, and can shrink the spread between polarisations.", "Coordinates of k are in the reciprocal axes of the conventional cell.", "The remaining notes are on the crystal's structure and ground state.", "The gap in r²SCAN is typically 20 to 30% too narrow, by our tests."], "caution": "The crystal's structure or ground state is in some doubt; see the notes after the results.", "structure": {"cell": {"a": 4.787, "b": 6.037, "c": 7.38, "alpha": 66.42, "beta": 71.58, "gamma": 89.73}, "sites": [["Tl", "1a", 0, 0, 0], ["Tl", "1a", 0.2962, 0.7392, 0.5947], ["Se", "1a", 0.4436, 0.3767, 0.1085], ["Se", "1a", 0.8621, 0.2933, 0.5042], ["O", "1a", 0.1475, 0.3911, 0.033], ["O", "1a", 0.2722, 0.3837, 0.3671], ["O", "1a", 0.4949, 0.0837, 0.1841], ["O", "1a", 0.8312, 0.9914, 0.5981], ["O", "1a", 0.8542, 0.3586, 0.7051]], "relaxed_in": "r²SCAN", "starting_structure": "a guess, made by putting other elements into another crystal's structure, and relaxing or resizing it with learned potentials"}, "values": {"refractive_index_at_long_wavelengths": 1.94, "electronic_permittivity": 3.78, "refractive_index_at_589_nm": 2.0, "refractive_index_at_589_nm_by_polarisation": {"at 21° from a": 1.95, "at 51° from c": 1.98, "at 34° from b": 2.07}, "birefringence_at_long_wavelengths": 0.108, "birefringence_at_589_nm": 0.122, "abbe_number": 23, "onset_of_direct_absorption_at_1_per_μm_eV": 4.47, "onset_above_band_gap_eV": 0.17, "onset_of_direct_absorption_at_10_per_μm_eV": 4.74, "direct_absorption_at_589_nm_per_μm": 0, "efficiency_of_an_ideal_solar_cell_0.5_μm_thick_by_direct_absorption_percent": 0.0}, "ground_state": {"method": "r²SCAN", "program": "dft", "energy_above_hull_meV_per_atom": 0, "magnetic_order": "none"}, "notes_on_the_results": {"notes": ["Every transition is moved up by 0.81 eV, which makes the least direct gap 4.38 eV, as in HSE06. The band gap in HSE06 is 4.30 eV, and without phonons nothing is absorbed between the two.", "The transition across r²SCAN's least direct gap, at the zone-boundary point k = (0.5, 0, 0), is weak: its Kane energy 2|p|²/m is 0.27 eV, as a mean over polarisations. The first transition at that point whose mean Kane energy is 1 eV or more lies 1.61 eV higher.", "Some polarisation reaches 1 per μm at 4.39 eV, and at 4.66 eV all of them do, a spread of 0.26 eV. The first polarisation lies at 47° from a and the last at 40° from a, 84° apart.", "Up to 11 eV, the mean ε₂, smoothed by 0.1 eV, has peaks of 3.2 at 5.0 eV, 4.4 at 6.8 eV and 4.5 at 7.8 eV.", "Spin–orbit coupling, which is left out, narrows the band gap by 0.07 eV, but hardly changes the least direct one.", "The onsets share the error of HSE06's gap. In our tests on crystals other than halides to which it gave 4 to 6 eV, HSE06 missed 14 measured band gaps by 0.4 eV on average, nearly always too narrow, and 28 edges of absorption by as much, either way.", "The remaining notes are on the crystal's structure and ground state.", "Learned potentials relaxed some other structures of this formula and put them higher, and DFT didn't calculate them, so one may still be lower."]}, "run_times": {"this_property": ["HSE06 single point with band energies (9 atoms, 36 k-points, bands at 9 k-points): 10 s on 16 vCPUs (AMD EPYC).", "r²SCAN single point with independent-particle optics (9 atoms, 96 k-points, 48-point k-mesh for the optics, 80 bands, k·p interpolation between the k-points): 1.7 min on 4 vCPUs (Intel Xeon).", "r²SCAN single point with independent-particle optics (9 atoms, 96 k-points, 1 k-point for the optics, 20 empty bands): 42 s on 4 vCPUs (Intel Xeon).", "Together these used 12 vCPU-minutes."]}}